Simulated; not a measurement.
{"formula": "La2HfO5", "space_group": "C2/c", "property": "electronic permittivity and Born charges", "method": {"name": "HSE06 perturbation theory, with the ions held, on the structure from r²SCAN", "program": "dft", "known_error": "In our tests of HSE06 on 19 crystals without moments, the electronic permittivity was typically 2% from the measured one, and at worst 35% too low."}, "notes": ["The indices and the reflectance, at normal incidence, hold well below the gap and above the vibrations, and the polarisability is by Clausius and Mossotti's relation. A single permittivity is a mean over directions, and the single index and the reflectance follow from the mean electronic permittivity. The principal indices are listed lowest first, and the birefringence is their spread.", "Tensors have x along a and y in the plane of a and b, and a Born tensor is that of the atom at its site's listed position, with a row for each direction of the field. An element's sites are numbered in the structure's order.", "The structure's stability wasn't tested in HSE06.", "The values leave out spin–orbit coupling.", "The remaining notes are on the crystal's structure and ground state.", "The gap in r²SCAN is typically 20 to 30% too narrow, by our tests."], "caution": "The crystal's structure or ground state is in some doubt; see the notes after the results.", "values": {"electronic_permittivity": 4.03, "refractive_index": 2.01, "principal_refractive_indices": [1.989, 2.012, 2.021], "birefringence": 0.031, "reflectance_below_the_gap": 0.112, "electronic_polarisability_Å3_per_formula_unit": 14.6, "electronic_permittivity_tensor": [[4.04, 0, -0.02], [0, 4.08, 0], [-0.02, 0, 3.96]], "born_charges_e": [{"site": "La", "mean": 4.06, "tensor": [[3.69, -0.05, -0.27], [-0.02, 4.37, 0.09], [-0.27, 0.14, 4.12]]}, {"site": "Hf", "mean": 5.22, "tensor": [[5.78, -0.17, 0.22], [0.11, 4.92, 0.76], [0.19, 0.71, 4.96]]}, {"site": "O1", "mean": -2.66, "tensor": [[-2.17, 0, 0.61], [0, -2.23, 0], [0.65, 0, -3.58]]}, {"site": "O2", "mean": -2.67, "tensor": [[-2.71, -0.8, 0.09], [-0.78, -2.92, 0.11], [0.08, 0.21, -2.39]]}, {"site": "O3", "mean": -2.67, "tensor": [[-2.79, -0.14, -0.23], [-0.1, -2.8, -0.42], [-0.23, -0.52, -2.42]]}]}, "structure": {"cell": {"a": 11.718, "b": 5.624, "c": 7.889, "beta": 110.5}, "sites": [["La", "8f", 0.1712, 0.4739, 0.3325], ["Hf", "4a", 0, 0, 0], ["O", "4e", 0, 0.1319, 0.25], ["O", "8f", 0.1367, 0.2475, 0.0347], ["O", "8f", 0.1473, 0.2409, 0.6031]], "relaxed_in": "r²SCAN", "starting_structure": "a calculated one from the Alexandria database"}, "ground_state": {"method": "r²SCAN", "program": "dft", "energy_above_hull_meV_per_atom": 49, "magnetic_order": "none"}, "notes_on_the_results": {"notes": ["The remaining notes are on the crystal's structure and ground state.", "Another structure of this formula, one from the Materials Project in space group Pnma, lies 22 meV per atom below the crystal."]}, "run_times": {"this_property": ["HSE06 single point (16 atoms, 12 k-points): 16 s on 16 vCPUs (AMD EPYC).", "HSE06 DFPT permittivity and Born charges with their ground state (16 atoms, 12 k-points, further k-points of its own for the field's response): 58 s on 16 vCPUs (AMD EPYC).", "Together these used 20 vCPU-minutes."]}}